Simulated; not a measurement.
{"formula": "K2TlCrCl8", "space_group": "P2/m", "property": "refractive index and optical absorption", "method": {"name": "r²SCAN+U+rVV10 by independent particles, moved to HSE06's gap, without excitons, local fields, phonons or spin–orbit coupling", "program": "dft", "known_error": "We have no test on magnets, and in our tests on 54 other crystals with direct gaps over 1.2 eV, it missed the refractive index measured below the gap by 3% on average."}, "notes": ["In a magnet one shift for all transitions is crude, and those within an ion's own shell, which colour many such crystals, are missing. If p, d or f levels of Tl form a band edge, spin–orbit coupling mixes them, which can brighten a weak or forbidden transition, though not one that parity forbids, and can shrink the spread between polarisations.", "The onsets share the error of HSE06's gap. In our tests on 44 magnetic insulators of 3d metals, HSE06 missed the measured gap, mostly an edge of absorption, by 0.7 eV on average, and was usually too wide.", "Coordinates of k are in the reciprocal axes of the conventional cell.", "The remaining notes are on the crystal's structure and ground state.", "In our tests on five chlorides and bromides, the gap in r²SCAN with a U was up to 1.5 eV too narrow.", "r²SCAN+U+rVV10 can choose the wrong magnetic order, or give one to a crystal that really has none."], "caution": "The crystal's structure or ground state is in some doubt; see the notes after the results.", "values": {"refractive_index_at_long_wavelengths": 1.82, "electronic_permittivity": 3.32, "refractive_index_at_589_nm": 1.88, "refractive_index_at_589_nm_by_polarisation": {"at 31° from a": 1.81, "along b": 1.92, "at 32° from c": 1.92}, "birefringence_at_long_wavelengths": 0.107, "birefringence_at_589_nm": 0.117, "abbe_number": 16, "onset_of_direct_absorption_at_1_per_μm_eV": 3.0, "onset_above_band_gap_eV": 0.44, "onset_of_direct_absorption_at_10_per_μm_eV": 3.89, "direct_absorption_at_589_nm_per_μm": 0, "efficiency_of_an_ideal_solar_cell_0.5_μm_thick_by_direct_absorption_percent": 4.0}, "structure": {"cell": {"a": 6.168, "b": 7.733, "c": 6.938, "beta": 90.97}, "sites": [["K", "2i", 0, 0.2639, 0], ["Tl", "1g", 0.5, 0, 0.5], ["Cr", "1h", 0.5, 0.5, 0.5], ["Cl", "2m", 0.2999, 0, 0.189], ["Cl", "2n", 0.3139, 0.5, 0.2069], ["Cl", "4o", 0.2655, 0.2773, 0.6167]], "relaxed_in": "r²SCAN+U+rVV10 (U = 1 eV on Cr)", "starting_structure": "a calculated one from the Alexandria database"}, "ground_state": {"method": "r²SCAN+U+rVV10", "program": "dft", "energy_above_hull_meV_per_atom": 78, "magnetic_order": "ferromagnetic", "kind_of_order_is_decided_in_this_method": false}, "notes_on_the_results": {"notes": ["Every transition is moved up by 0.87 eV, which makes the least direct gap 2.85 eV, as in HSE06. The band gap in HSE06 is 2.56 eV, and without a phonon or the flip of a spin nothing is absorbed between the two.", "The transition across r²SCAN+U+rVV10's least direct gap, at a point near k = (0.37, 0, −0.42), is weak: its Kane energy 2|p|²/m is 0.05 eV, as a mean over polarisations. That is summed over the 2 transitions within about 0.03 eV of the lowest. The first transition at that point whose mean Kane energy is 1 eV or more lies 1.98 eV higher.", "Some polarisation reaches 1 per μm at 2.87 eV, and at 3.29 eV all of them do, a spread of 0.42 eV. The first polarisation lies at 36° from a and the last at 14° from c, 39° apart. In between, the strongest absorption falls back to 1.9 per μm, at 3.29 eV.", "Up to 10 eV, the mean ε₂, smoothed by 0.1 eV, has peaks of 1.6 at 4.3 eV, 2.1 at 5.2 eV, 5.2 at 6.0 eV and 1.3 at 7.4 eV.", "Sunlight (AM1.5G) offers 5.6 mA/cm² above the band gap of 2.56 eV, of which a film 500 nm thick on a mirror, with no reflection at its front, absorbs 2.0 by direct transitions. With only the radiative loss of a perfect absorber with that gap, a film's efficiency would be 4.0%.", "The remaining notes are on the crystal's structure and ground state.", "The magnetic order is undecided, since the lowest states are too close to rank with confidence.", "The gap depends on the order: in r²SCAN+U+rVV10 and on the same k-points, another state, with opposed spins and no net moment, has a gap that is 0.17 eV wider."]}, "run_times": {"this_property": ["HSE06 single point with band energies (12 atoms, 24 k-points, bands at 8 k-points, spin-polarised): 43 s on 16 vCPUs (Intel Xeon).", "r²SCAN+U+rVV10 single point with independent-particle optics (12 atoms, 120 k-points, 60-point k-mesh for the optics, 117 bands, k·p interpolation between the k-points, spin-polarised): 51 s on 16 vCPUs (Intel Xeon).", "r²SCAN+U+rVV10 single point with independent-particle optics (12 atoms, 120 k-points, 1 k-point for the optics, 28 empty bands, spin-polarised): 45 s on 16 vCPUs (Intel Xeon).", "Together these used 37 vCPU-minutes."]}}